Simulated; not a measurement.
{"formula": "C13H16O", "space_group": "Cc", "property": "band gap under pressure", "method": {"name": "r²SCAN+rVV10, from cells of slightly less and more volume with the shape and atoms relaxed, at 0 K", "program": "dft", "known_error": "In our tests of r²SCAN on nine mostly stiff crystals without moments, the gap's dE/d ln V was on average 1.0 eV from the measured one and its dE/dP 7 meV per GPa, though a soft crystal's error per GPa can be many times that."}, "notes": ["Its molecules, chains or layers are only weakly bound to one another, so the modulus, and any slope per GPa, is rough.", "The remaining notes are on the crystal's structure and ground state.", "In a crystal of molecules, the gap in r²SCAN+rVV10 was typically 35 to 45% narrower than by G₀W₀ in our tests."], "values": {"gap_slope_with_pressure_meV_per_GPa": -114, "gap_slope_with_log_volume_eV": 1.43, "least_direct_gap_slope_with_log_volume_eV": 1.19, "hydrostatic_bulk_modulus_GPa": 12.6}, "structure": {"cell": {"a": 6.865, "b": 28.14, "c": 5.243, "beta": 105.2}, "sites": [["C", "4a", 0, 0.049, 0], ["C", "4a", 0.0202, 0.2749, 0.9018], ["C", "4a", 0.038, 0.1413, 0.7486], ["C", "4a", 0.1562, 0.3105, 0.5703], ["C", "4a", 0.1488, 0.1314, 0.0386], ["C", "4a", 0.1734, 0.2778, 0.774], ["C", "4a", 0.1958, 0.0778, 0.0714], ["C", "4a", 0.321, 0.065, 0.3467], ["C", "4a", 0.3334, 0.1626, 0.1233], ["C", "4a", 0.3518, 0.1958, 0.3257], ["C", "4a", 0.3541, 0.4347, 0.2509], ["C", "4a", 0.3715, 0.3931, 0.137], ["C", "4a", 0.4891, 0.1598, 0.9973], ["H", "4a", 0.0326, 0.2498, 0.062], ["H", "4a", 0.035, 0.0113, 0.9844], ["H", "4a", 0.0466, 0.1401, 0.1615], ["H", "4a", 0.1485, 0.1401, 0.6309], ["H", "4a", 0.2723, 0.3129, 0.4652], ["H", "4a", 0.2323, 0.1991, 0.4253], ["H", "4a", 0.2298, 0.4584, 0.1615], ["H", "4a", 0.2266, 0.0672, 0.4859], ["H", "4a", 0.285, 0.0686, 0.9324], ["H", "4a", 0.304, 0.2546, 0.8337], ["H", "4a", 0.2632, 0.383, -0.0462], ["H", "4a", 0.4096, 0.004, 0.5194], ["H", "4a", 0.4483, 0.0895, 0.4127], ["H", "4a", 0.4279, 0.4489, 0.6641], ["H", "4a", 0.4809, 0.1343, 0.8392], ["H", "4a", 0.4803, 0.3222, 0.2269], ["O", "4a", 0.3947, 0.0175, 0.3438]], "relaxed_in": "r²SCAN+rVV10", "starting_structure": "a measured one from the Crystallography Open Database"}, "ground_state": {"method": "r²SCAN+rVV10", "program": "dft", "energy_above_hull_meV_per_atom": 136, "band_gap_eV": 4.15, "magnetic_order": "none"}, "notes_on_the_results": {"notes": ["With 2% less and more volume (steps of 0.02 in ln V), and the shape and atoms relaxed, the pressure changes by +0.27 and −0.23 GPa, which is a bulk modulus of 12.6 GPa. Each 1% of volume changes a by 0.45%, b by 0.27% and c by 0.34%, and the angles too.", "The r²SCAN+rVV10 gap changes by −29 meV when squeezed and by +28 meV when stretched, so dE/d ln V is 1.43 eV and dE/dP is −113.8 meV per GPa.", "The least direct gap changes by −24 meV when squeezed and by +23 meV when stretched, so its dE/d ln V is 1.19 eV and its dE/dP is −94.4 meV per GPa.", "The remaining notes are on the crystal's structure and ground state.", "Its volume ends 9% smaller than in the measured structure from which it began. The calculation leaves out thermal and zero-point expansion."]}, "run_times": {"this_property": ["r²SCAN+rVV10 relaxation in a fixed cell, 9 runs (60 atoms, 96 k-points): from 41 s (5 steps) to 79 s (10 steps) on 16 vCPUs, summing to 8.7 min.", "r²SCAN+rVV10 single point with band energies, 3 runs (60 atoms, 20 k-points): from 11 s to 13 s (both of those: bands at 35 k-points) on 16 vCPUs (AMD EPYC), summing to 36 s.", "Together these used 2.5 vCPU-hours."]}}